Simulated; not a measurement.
{"formula": "YRh2Ga5", "space_group": "Immm", "property": "electric field gradients and quadrupole couplings", "method": {"name": "r²SCAN", "program": "dft", "known_error": "In our tests on 74 crystals, 83 quadrupole couplings of various elements lay typically 10% from the measured ones, and within 25% four times in five, though small ones can be far off."}, "notes": ["The gradients are for atoms at rest. Vzz is the tensor's principal value of largest size. A coupling is the size of eQVzz/h, for the isotope's tabulated quadrupole moment Q (Stone, IAEA, INDC(NDS)-0833, 2021). A site's number counts its element's sites in the structure's order."], "caution": "Some of these results are doubtful; see the notes after them.", "values": {"sites": {"Y": {"Vzz_1e21_V_per_m2": 9.09, "asymmetry": 0.17}, "Rh": {"Vzz_1e21_V_per_m2": -4.24, "asymmetry": 0.06}, "Ga1": {"Vzz_1e21_V_per_m2": -13.7, "asymmetry": 0.0, "Vzz_axis": "along c (towards a neighbouring Rh)", "isotope": "69Ga", "quadrupole_coupling_size_MHz": 56.5, "highest_NQR_line_MHz": 28.2}, "Ga2": {"Vzz_1e21_V_per_m2": -4.7, "asymmetry": 0.71, "Vzz_axis": "along b", "isotope": "69Ga", "quadrupole_coupling_size_MHz": 19.4, "highest_NQR_line_MHz": 10.5}}}, "structure": {"cell": {"a": 3.898, "b": 7.146, "c": 9.938}, "sites": [["Y", "2a", 0, 0, 0], ["Rh", "4j", 0.5, 0, 0.2581], ["Ga", "2d", 0.5, 0, 0.5], ["Ga", "8l", 0, 0.1959, 0.3547]], "relaxed_in": "r²SCAN", "starting_structure": "a calculated one from the Alexandria database"}, "ground_state": {"method": "r²SCAN", "program": "dft", "energy_above_hull_meV_per_atom": 127, "magnetic_order": "none"}, "notes_on_the_results": {"notes": ["By Löwdin's projections, Ga1's p orbital along the axis of Vzz holds 0.83 electrons, and the two across it 0.66 each on average; Ga2's p orbital along the axis of Vzz holds 0.76 electrons, and the two across it 0.69 each on average. These counts move charge from anions to cations, so they compare only between sites with like neighbours, and to about 0.03 electron. In our tests an imbalance of under 0.2 electron followed the gradient poorly.", "At Y and Rh, a coarser mesh of k-points may change the gradient by up to a quarter, or by 0.04 × 10²¹ V/m² where it is small."]}, "run_times": {"this_property": ["r²SCAN single point with electric field gradients, 2 runs (8 atoms): 15 s (1,536 k-points) and 20 s (3,600 k-points) on 16 vCPUs (Intel Xeon).", "r²SCAN single point (8 atoms, 640 k-points): 49 s on 4 vCPUs (Intel Xeon).", "Together these used 13 vCPU-minutes."]}}